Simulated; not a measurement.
{"formula": "Pd6Ag2S", "space_group": "Fm-3m", "property": "electric field gradients and quadrupole couplings", "method": {"name": "r²SCAN", "program": "dft", "known_error": "In our tests on 74 crystals, 83 quadrupole couplings of various elements lay typically 10% from the measured ones, and within 25% four times in five, though small ones can be far off."}, "notes": ["The gradients are for atoms at rest. Vzz is the tensor's principal value of largest size."], "values": {"sites": {"Pd": {"Vzz_1e21_V_per_m2": null}, "Ag": {"Vzz_1e21_V_per_m2": 0.0}, "S": {"Vzz_1e21_V_per_m2": 0.0}}}, "structure": {"cell": {"a": 8.327}, "sites": [["Pd", "24e", 0.2658, 0, 0], ["Ag", "8c", 0.25, 0.25, 0.25], ["S", "4a", 0, 0, 0]], "relaxed_in": "r²SCAN", "starting_structure": "a calculated one from the Alexandria database"}, "ground_state": {"method": "r²SCAN", "program": "dft", "energy_above_hull_meV_per_atom": 0, "magnetic_order": "none"}, "notes_on_the_results": {"notes": ["In 10²¹ V/m², Vzz comes out as +2.97 (asymmetry 0.00) at Pd. That isn't given as a value, since it's what is left of large parts that cancel, on which our codes have disagreed."]}, "run_times": {"this_property": ["r²SCAN single point with electric field gradients, 2 runs (9 atoms): 12 s (11×11×11 k-mesh) and 20 s (14×14×14 k-mesh) on 4 vCPUs (AMD EPYC)."]}}